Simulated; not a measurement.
{"molecule": "SnMe3(acac)", "what": "The cross section and rate for the ionisation of (acetylacetonato)trimethyltin by electrons, with its polarisability, in the gas", "formula": "C8H16O2Sn", "ligands": {"Me": "methyl", "acac": "acetylacetonato"}, "about": "Each species is calculated as one molecule in vacuum, in its lowest form found. Molecules are chosen to fill series, and some have never been made.", "series": ["The ions of MMe3(acac), in the gas", "The ions of SnMe3X, in the gas"], "method": {"structure": "The lowest form found of the neutral, a singlet, from starts that the learned potential OrbMol-v2 proposed. It was relaxed in ωB97X-D3(BJ), in PySCF.", "cross_section": "The binary-encounter-Bethe (BEB) model of Kim and Rudd (Phys. Rev. A 50, 3954), a formula with no fitted constant, on the binding and kinetic energies of Hartree–Fock orbitals from PySCF 2.15.1. Those are in def2-TZVP. The level with the largest share (98%) of the orbital that ωB97X-D3(BJ)'s ion lacks is moved to ωB97M-V's vertical ionisation energy, as is any that lies above that, and the others keep Hartree–Fock's energies, which are often too deep. The rates depend strongly on those levels, so they're rougher than the peak. It's the total over all the ions that a collision gives, but leaves out excitation followed by autoionisation. Orbitals of like energies are listed together. Atoms beyond Ne have that basis uncontracted, and SBKJC core potentials, after Huo and Kim (Chem. Phys. Lett. 319, 576). Ionisation from those cores is left out.", "on_G₀W₀'s_levels": "The same sum, on ωB97X-D3(BJ)'s orbitals in that basis, with their binding energies from PySCF's G₀W₀ (density-fitted, by analytic continuation), and with no level moved. Each estimates a band of the photoelectron spectrum, without spin–orbit coupling, though beyond about 20 eV a real band often breaks up into satellites. Levels that DFT puts deeper than 40 eV only keep DFT's energies, and are marked so. A level's make-up is Löwdin's, in the free atoms' orbitals.", "dipole_and_polarisability": "ωB97M-V without its VV10 term, in PySCF, with all electrons in x2c-TZVPPall and diffuse functions. The polarisability is the electronic part alone, from the dipole in small static fields."}, "checks_against_measurements": ["On 13 measured peak cross sections of main-group molecules (etchants, CO2 and halides of Si, Ga, Ge and Sn), BEB on Hartree–Fock's levels is off by a mean of 1.54 Å² (20.6%), and it misses the limits that were set beforehand (20% in values, 50% in their differences, and 85% of those with the right sign). Its mean signed error is -9.8%, and its largest is 3.71 Å². Its differences between related molecules are 38% off, and 10 of the 11 that are clearly not zero have the right sign. On those 13, BEB on G₀W₀'s levels is off by 22.7%, and misses the limits too. On 7 more (alcohols, oxides of nitrogen and C2H2), which are too few to judge, the two are off by 12.5% and 20.6%, or 16.1% and 19.5% with a rough value for SiMe4.", "The rates, and the cross sections away from the peak, aren't checked.", "On 240 measured photoelectron bands up to 20 eV, of 50 small closed-shell molecules with no metal (matched in order), G₀W₀ is off by a mean of 0.24 eV (1.6%) and at most 1.0 eV, which passes the limit of 3% that was set beforehand. On 58 measured first bands of closed shells, many with heavy atoms, G₀W₀ is off by a mean of 0.15 eV (1.3%) and at most 0.5 eV, which passes the limit of 3% that was set beforehand. Radicals' aren't checked.", "On 16 measured polarisabilities (of hydrides, halides, three metallocenes and OsO4), ωB97M-V is off by a mean of 0.31 Å³ (3.6%), which passes the limit of 6% that was set beforehand, as do its trends. It had no case like this one, so this counts as unchecked."], "vertical_ionisation_energy_eV": {"ωB97M-V": 8.41, "PBE0-D3(BJ)": 8.23, "r²SCAN-D4": 8.01, "B2GP-PLYP-D3(BJ)": 8.46}, "Hartree–Fock_orbitals_[binding_eV,kinetic_eV,electrons]": [[9.2, 37.8, 2, "moved to the ionisation energy"], [9.8, 31.5, 2], [10.8, 25.6, 2], [11.4, 57.6, 2], [12.7, 47.9, 2], [13.6, 45.4, 2], [13.9, 37.7, 2], [14.3, 28.8, 4], [14.5, 29.9, 4], [14.8, 29.3, 4], [15.0, 26.5, 4], [15.4, 28.7, 2], [16.1, 31.2, 4], [16.4, 44.7, 2], [16.8, 32.4, 2], [18.1, 37.0, 2], [18.3, 48.2, 2], [20.4, 47.4, 2], [21.9, 46.6, 2], [24.6, 32.6, 4], [25.3, 30.1, 2], [26.0, 37.6, 2], [27.5, 39.8, 2], [28.9, 44.3, 2], [37.4, 69.8, 4], [305.9, 435.9, 16], [559.0, 794.4, 4]], "BEB_cross_section_Å²": {"10 eV": 0.319, "12 eV": 1.16, "15 eV": 3.0, "20 eV": 8.62, "30 eV": 17.1, "50 eV": 24.5, "70 eV": 26.2, "100 eV": 25.7, "200 eV": 20.6, "500 eV": 12.1, "1000 eV": 7.36}, "its_peak": {"eV": 76, "Å²": 26.3}, "BEB_rate_coefficient_for_Maxwellian_electrons_m³_per_s": {"kT = 2 eV": {"value": 6.4e-16, "with_the_methods'_highest_and_lowest_ionisation_energies": [6.3e-16, 7.4e-16]}, "kT = 3 eV": {"value": 4.9e-15, "with_the_methods'_highest_and_lowest_ionisation_energies": [4.8e-15, 5.3e-15]}, "kT = 5 eV": {"value": 3.2e-14, "with_the_methods'_highest_and_lowest_ionisation_energies": [3.2e-14, 3.3e-14]}, "kT = 10 eV": {"value": 1.7e-13, "with_the_methods'_highest_and_lowest_ionisation_energies": [1.7e-13, 1.7e-13]}}, "on_G₀W₀'s_levels": {"G₀W₀_levels_[binding_eV,kinetic_eV,electrons,make-up]": [[8.7, 42.6, 2, "61% C 2p, 34% O 2p"], [9.1, 41.6, 2, "59% C 2p, 24% O 2p"], [9.8, 53.1, 2, "51% O 2p, 38% C 2p"], [10.3, 26.6, 2, "73% C 2p"], [11.1, 52.0, 2, "60% O 2p, 24% C 2p"], [12.3, 47.7, 2, "53% O 2p, 32% C 2p"], [12.7, 38.8, 2, "47% C 2p, 25% O 2p"], [13.2, 34.5, 2, "51% C 2p, 30% H 1s"], [13.4, 30.3, 4, "55% C 2p, 34% H 1s"], [13.6, 33.3, 2, "59% C 2p, 31% H 1s"], [13.9, 27.3, 8, "57% C 2p, 34% H 1s"], [14.4, 29.4, 2, "56% C 2p, 36% H 1s"], [14.6, 42.6, 2, "53% C 2p, 29% O 2p"], [14.8, 29.8, 4, "57% C 2p, 20% H 1s"], [15.3, 31.8, 2, "59% C 2p, 22% O 2p"], [16.1, 37.4, 2, "51% C 2p, 20% O 2p"], [16.2, 46.3, 2, "42% C 2p, 36% O 2p"], [18.0, 45.6, 2, "38% O 2p, 23% C 2p"], [19.2, 46.8, 2, "38% C 2p, 26% C 2s"], [21.6, 33.5, 4, "52% C 2s, 38% H 1s"], [22.2, 30.3, 2, "50% C 2s, 36% H 1s"], [22.6, 38.5, 2, "44% C 2s, 30% C 2p"], [23.9, 40.8, 2, "48% C 2s, 22% C 2p"], [24.6, 45.1, 2, "54% C 2s, 22% C 2p"], [31.3, 70.2, 4, "57% O 2s"], [279.9, 435.5, 16, "99% C 1s", "DFT's"], [522.6, 793.8, 4, "100% O 1s", "DFT's"]], "BEB_cross_section_Å²": {"10 eV": 0.347, "12 eV": 1.46, "15 eV": 4.24, "20 eV": 11.0, "30 eV": 20.7, "50 eV": 28.4, "70 eV": 30.0, "100 eV": 29.2, "200 eV": 23.1, "500 eV": 13.5, "1000 eV": 8.18}, "its_peak": {"eV": 74, "Å²": 30.1}, "BEB_rate_coefficient_for_Maxwellian_electrons_m³_per_s": {"kT = 2 eV": 8.2e-16, "kT = 3 eV": 6.3e-15, "kT = 5 eV": 4e-14, "kT = 10 eV": 2.1e-13}, "agreement": "Its first level, at 8.66 eV, is 3% above ωB97M-V's vertical ionisation energy. Its peak is 14% above that on Hartree–Fock's levels, and its rate at kT = 3 eV is 29% above theirs."}, "in_ωB97M-V": {"dipole_moment_D": 1.72, "mean_polarisability_Å³": 22.1}, "atoms_in_ωB97X-D3(BJ)_Å": "Sn 0.000 0.000 0.000; C 1.163 0.902 -1.560; H 1.116 0.291 -2.474; H 2.217 0.995 -1.258; H 0.776 1.907 -1.793; C 0.434 1.056 1.790; H 0.856 2.048 1.571; H -0.473 1.164 2.401; H 1.172 0.478 2.367; C -1.957 -0.243 -0.771; H -2.699 -0.135 0.031; H -2.043 -1.259 -1.184; H -2.156 0.484 -1.572; C 2.974 -3.130 0.408; C 1.665 -2.475 0.773; O 1.203 -1.690 -0.147; C 1.058 -2.756 1.987; C -0.251 -2.303 2.338; C -0.866 -2.778 3.637; O -0.935 -1.537 1.626; H 3.341 -3.802 1.195; H 3.725 -2.351 0.206; H 2.837 -3.700 -0.525; H 1.571 -3.434 2.669; H -1.862 -3.197 3.429; H -0.250 -3.525 4.155; H -1.010 -1.907 4.296", "run_times": ["ωB97X-D3(BJ) relaxations of a neutral species, with its vibrations, and its single points in four functionals and with spin–orbit coupling, and its ions at that structure, its Hartree–Fock orbitals and its dipole in small fields, in PySCF (27 atoms): 1,435 s on 16 vCPUs (AMD EPYC).", "ωB97X-D3(BJ) single points of a neutral and its cation, with the neutral's Hartree–Fock orbitals and G0W0 levels, in PySCF (27 atoms): 253 s on 16 vCPUs (Intel Xeon)."]}